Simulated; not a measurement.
{"formula": "MnAl", "space_group": "P4/mmm", "property": "core-level shift in X-ray photoemission", "of": {"line": "Mn 2p", "reference": "ferromagnetic MnP, in space group 62"}, "method": {"name": "r²SCAN without spin–orbit coupling, with a core electron lifted to the Fermi level on one atom in a supercell of 32 atoms, and the valence electrons relaxed (ΔSCF). Our own script subtracts the reference crystal's result", "program": "VASP 6.6.1", "known_error": "Our only tests on magnets were ten lines of Fe, Co, Ni, NiO, Co₃Sn₂S₂, CuBi₂O₄ and VN (to which r²SCAN gives moments), of which divalent Cu's lay 1.5 eV below the measured one, and the others from 0.7 below to 0.4 above, while in ionic oxides without moments most lines were about 1 eV too high."}, "notes": ["A positive shift is a higher binding energy than the reference's. The initial-state part is from the level's depth in the ground state, and the screening part is positive where the hole is screened less well than in the reference. Satellites, vibrations and surfaces are left out.", "The level's depth is from the crystal's own cell, and the screening part from two runs of the supercell with the same settings, with the hole and without. There the hole's atom is a species of its own, and the others may have softer PAW files.", "The reference was calculated at its measured structure.", "The remaining notes are on the crystal's structure and ground state.", "r²SCAN can give a metal moments that are too large, or that the real one lacks, and can choose the wrong order.", "r²SCAN's large moments on Mn made several metals' volumes over 5% too large in our tests."], "caution": "Some of these results are doubtful; see the notes after them.", "structure": {"cell": {"a": 2.786, "c": 3.578}, "sites": [["Mn", "1a", 0, 0, 0], ["Al", "1d", 0.5, 0.5, 0.5]], "relaxed_in": "r²SCAN", "starting_structure": "a calculated one from the Materials Project"}, "values": {"binding_energy_from_the_fermi_level_eV": 638.38, "binding_energy_shift_eV": -0.32, "initial_state_part_eV": -0.72, "screening_part_eV": 0.4, "counted_from": "the Fermi level", "reference_counted_from": "the Fermi level"}, "ground_state": {"method": "r²SCAN", "program": "our DFT code", "energy_above_hull_meV_per_atom": 0, "magnetic_order": "antiferromagnetic"}, "notes_on_the_results": {"notes": ["The spins were started in the crystal's antiferromagnetic order. The calculated moment on Mn, if it is real, would split the line into a multiplet. That is left out, since the level is averaged over both spins, so a spectrum's tallest peak may lie elsewhere. The hole changes its atom's valence moment from 3.2 to 2.6 μB. A real line then has satellites, and this is the energy of its best screened part.", "In the reference, the hole changes its atom's moment from 1.9 to 0.3 μB, which is part of the screening there."]}, "run_times": {"this_property": ["VASP, r²SCAN ground state with its core levels, 2 runs (spin-polarised): 1.8 min (4 atoms, 3,888 k-points) and 4.5 min (8 atoms, 896 k-points) on 16 vCPUs.", "VASP, r²SCAN ΔSCF core-level binding energy from a ground state and a core-hole run, 2 runs (32 atoms, spin-polarised): 25 min (75 k-points) and 39 min (4×4×4 k-mesh) on 16 vCPUs.", "Together these used 19 vCPU-hours.", "Its runs, timed or not, include those on its reference."]}}